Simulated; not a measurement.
{"formula": "NH4CaBr3", "space_group": "Pnma", "property": "band gap", "method": {"name": "HSE06, without phonons or spin–orbit coupling, but for the values that name the coupling", "program": "dft"}, "values": {"band_gap_eV": 5.53, "gap_type": "direct", "valence_top_at": "Γ", "conduction_bottom_at": "Γ", "least_direct_gap_eV": 5.53, "band_gap_with_spin_orbit_eV": 5.44}, "structure": {"cell": {"a": 9.617, "b": 4.318, "c": 15.563}, "sites": [["Ca", "4c", 0.1682, 0.25, 0.0584], ["N", "4c", 0.4404, 0.25, 0.8221], ["H", "4c", 0.0289, 0.25, 0.7145], ["H", "4c", 0.4678, 0.25, 0.8858], ["H", "8d", 0.1188, 0.5587, 0.3071], ["Br", "4c", 0.0225, 0.25, 0.8948], ["Br", "4c", 0.1618, 0.25, 0.4942], ["Br", "4c", 0.2832, 0.25, 0.2248]], "relaxed_in": "r²SCAN+rVV10", "starting_structure": "a calculated one from the Alexandria database"}, "ground_state": {"method": "r²SCAN+rVV10", "program": "dft", "energy_above_hull_meV_per_atom": 0, "band_gap_eV": 4.89, "magnetic_order": "none"}, "notes_on_the_results": {"notes": ["The gap with spin–orbit coupling is HSE06's, less the 0.09 eV that the coupling takes from the gap in r²SCAN on this structure."], "on_the_method": {"known_error": "In our tests on ten ionic halides to which it gave 4 to 6 eV, HSE06 was 1.1 to 2.6 eV narrower than the measured band gap."}}, "run_times": {"this_property": ["HSE06 single point with band energies (36 atoms, 10 k-points, bands at 5 k-points): 32 s on 32 vCPUs (Intel Xeon).", "r²SCAN single point (36 atoms, 16 k-points): 20 s on 4 vCPUs (Intel Xeon).", "r²SCAN single point (36 atoms, 60 k-points): 31 s on 16 vCPUs (Intel Xeon).", "r²SCAN single point with band energies (36 atoms, 16 k-points, bands at 45 k-points): 21 s on 16 vCPUs (Intel Xeon).", "r²SCAN single point with band energies (36 atoms, 16 k-points, bands at 4 k-points): 21 s on 4 vCPUs (Intel Xeon).", "r²SCAN+SOC single point with band energies (36 atoms, 16 k-points, with a search for the band edges over many further k-points): 31 s on 16 vCPUs (Intel Xeon).", "Together these used 42 vCPU-minutes.", "Of these, the runs added for a study of the band edges with spin–orbit coupling (methods run: r²SCAN, r²SCAN+SOC) used 25 vCPU-minutes.", "A calculation may also rest on runs that weren't added for it."]}}